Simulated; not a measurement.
{"material": "an amorphous solid of 7.1% H, 92.9% Si by atoms, at 2.4 g/cm³", "nominal_atomic_percent": {"H": 7.1, "Si": 92.9}, "how_its_cells_were_made": "Learned potentials (NEPs) cooled 6 melts of about 106 atoms (starting temperature 1900 to 2100 K) at 4.1 to 280 K/ps, at the stated density. Of several coolings of each, the amorphous one of lowest energy was annealed by the learned potential PET-MAD. The amorphous ones were 5 from NEP89 and 1 from the NEP fitted to PBEsol. VASP, in r²SCAN+rVV10 without spin, then relaxed each glass's atoms at 0 K. Springs hindered gas molecules from forming while it was hot. The density is an input. So fast a quench leaves far more dangling bonds than a real film has, and the composition may really crystallise or unmix.", "cell": "Number 6 of 6. One cell's values scatter about the glass's.", "atoms_in_the_cell": {"H": 8, "Si": 100}, "structure": {"method": "A learned potential's quench, last relaxed in r²SCAN+rVV10 by our DFT code.", "cubic_cell_side_angstrom": 12.491, "positions_angstrom": {"H": [[9.29, 5.69, 9.69], [8.16, 9.83, 11.06], [8.16, 2.88, 9.21], [9.11, 4.68, 11.71], [7.64, 3.39, 7.65], [7.81, 4.69, 0.88], [6.44, 6.5, 0.57], [7.37, 4.91, 9.07]], "Si": [[1.93, 2.19, 6.11], [5.64, 10.6, 6.65], [8.38, 11.97, 11.68], [6.79, 8.53, 6.41], [2.85, 1.9, 3.99], [5.35, 4.4, 2.58], [12.21, 2.73, 5.12], [6.09, 5.42, 9.63], [8.68, 1.76, 11.93], [5.3, 1.64, 6.97], [4.27, 9.06, 12.25], [5.38, 4.15, 11.44], [9.59, 6.57, 8.52], [11.89, 12.42, 7.9], [8.14, 11.65, 2.87], [1.33, 6.18, 5.91], [0.73, 5.39, 8.09], [11.57, 0.65, 4.24], [11.26, 11.52, 5.83], [12.15, 0.6, 11.33], [5.26, 6.67, 6.35], [10.36, 5.37, 12.15], [8.4, 4.89, 2.23], [0.31, 3.34, 9.19], [1.58, 4.66, 2.13], [11.27, 10.7, 1.13], [0.58, 6.05, 3.68], [3.3, 4.17, 3.57], [6.35, 9.16, 0.79], [2.51, 2.48, 9.45], [4.55, 9.24, 9.98], [8.43, 2.72, 2.94], [7.1, 5.35, 5.73], [2.77, 0.15, 9.44], [1.1, 0.57, 3.16], [9.15, 10.35, 8.42], [9.14, 1.86, 9.66], [6.82, 11.45, 0.89], [1.66, 0.17, 7.39], [8.69, 2.11, 5.17], [4.37, 5.37, 8.11], [7.86, 12.42, 5.07], [11.89, 2.41, 0.3], [11.03, 2.07, 8.34], [11.82, 7.2, 8.61], [8.15, 12.22, 9.37], [1.07, 9.09, 3.31], [0.48, 9.04, 9.55], [2.2, 11.14, 3.65], [5.26, 0.23, 12.07], [1.93, 6.72, 11.52], [6.97, 3.12, 6.35], [0.19, 9.77, 5.42], [3.44, 7.18, 0.76], [4.15, 11.12, 2.45], [3.69, 9.39, 6.44], [6.26, 2.28, 2.17], [10.64, 5.22, 1.98], [2.73, 8.63, 8.57], [6.44, 7.75, 9.95], [8.77, 8.75, 5.2], [6.13, 12.31, 8.26], [12.16, 3.9, 3.13], [0.14, 8.25, 11.73], [12.23, 7.8, 6.43], [10.37, 7.08, 5.24], [5.54, 0.04, 5.28], [4.75, 0.75, 3.21], [3.24, 3.29, 11.46], [12.09, 4.11, 11.28], [10.64, 11.33, 11.49], [2.78, 10.64, 0.52], [5.2, 5.66, 0.66], [3.43, 6.16, 4.87], [11.29, 10.64, 9.33], [2.96, 7.68, 3.1], [8.4, 9.34, 3.02], [9.93, 1.88, 1.36], [4.81, 11.63, 10.0], [1.85, 12.25, 11.51], [6.84, 5.95, 3.51], [2.56, 6.39, 9.2], [2.11, 10.94, 5.94], [4.53, 9.24, 3.89], [10.3, 12.38, 2.42], [1.57, 4.64, 12.31], [10.19, 7.69, 12.07], [10.34, 3.23, 6.39], [9.37, 5.41, 6.49], [10.18, 8.73, 1.69], [6.46, 2.25, 12.28], [3.57, 3.18, 7.5], [8.01, 8.3, 8.37], [0.77, 9.59, 1.09], [1.11, 1.09, 0.96], [6.4, 8.21, 2.94], [3.3, 1.36, 0.25], [11.18, 7.17, 3.07], [7.92, 8.46, 11.62], [9.13, 10.81, 6.17]]}}, "density": {"method": "It's an input.", "g_per_cm3": 2.4}, "pressure": {"method": "The static pressure at that density, in r²SCAN+rVV10 by our DFT code.", "known_error": "It was within 1.5 GPa of VASP's in 19 films. It depends on the quench, and isn't a prediction of a deposited film's stress.", "gpa": 3.8}, "thermal_conductivity": {"method": "Calculated by the harmonic theory of Allen and Feldman, in r²SCAN+rVV10 without spin, by our plane-wave PAW DFT code. That relaxed the cell's atoms again at its volume, to 0.003 eV/Å, and found its force constants by perturbation theory, at 500 eV and the k-point (¼, ¼, ¼). They were interpolated to 4×4×4 wavevectors. The long-ranged forces of the Born charges are left out in this cell, where the filled and empty levels at that k-point, which may be a defect's, lie within 0.5 eV, and the levels there are smeared by 0.05 eV. A mode's diffusivity sums its couplings to the others by the heat flux, and we gave that sum's delta function a Gaussian's standard deviation of 1.1 meV, which is four spacings of the lower half of the modes. The modes have Bose–Einstein statistics, and the structure is frozen at every temperature. Anharmonicity, the long free paths of sound waves, any electrons' heat and a film's interfaces are left out.", "known_error": "It failed its check, and can read far too low. For 17 films of silicon nitride, silicon and carbon at room temperature, it gave a median 0.7 of the measured value, and 0.4 to 1.0 for eight in ten. It told them apart no better than one constant does. Hydrogenated silicon came out at a third of the measured value, and a bulk diamond-like carbon at under a tenth. Three carbon films read 0.8 to 1.5 at room temperature, and 0.4 to 0.9 at 100 K.", "cautions": ["Some of these results are doubtful; see the notes after them."], "at_300_k_w_per_m_k": 0.724, "along_x_y_and_z_at_300_k_w_per_m_k": [0.755, 0.702, 0.715], "by_temperature_w_per_m_k": {"100 K": 0.434, "150 K": 0.568, "200 K": 0.647, "250 K": 0.694, "300 K": 0.724, "400 K": 0.758, "500 K": 0.775, "600 K": 0.784}, "notes_on_the_results": {"cautions": ["In this cell, halving or doubling the Gaussian changes the value at 100 K by 15%."]}}, "run_times": ["r²SCAN+rVV10 relaxation, perturbation theory and Allen–Feldman sums in our DFT code (108 atoms): 1,717 s on 16 vCPUs (AMD EPYC)."]}